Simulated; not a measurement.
{"material": "Im-3m Na(110) on P6₃/m Nb₃Se₄(10-10)", "family": "joints between two conductors", "design": {"substrate": "Nb3Se4", "film": "Na", "fit": 1}, "method": "One abrupt interface between two stoichiometric slabs in vacuum, at 0 K, with the film strained to the substrate. Indices are on the axes of each space group's standard setting. Each crystal was relaxed beforehand in r²SCAN+rVV10 in VASP. The learned potential PET-MAD ranked its faces and endings, and with D3 chose the arrangement, and but for magnetic metals and some other magnets set the film's thinning and inner displacements and each slab's far face, which DFT holds as they are. r²SCAN+rVV10 in our DFT code (PAW, 480 eV, dipole correction) relaxed up to 6 Å on each side of the interface, and the same atoms of each slab alone, for up to three pairs of endings. The values are those of the pair with the highest work of separation less the cost of its two cuts, which is the potential's less what the bare slabs gain in DFT.", "check_against_measurements": {"summary": "The works were compared with published values for 30 pairs. The 6 pairs of solid elements, whose values rest on estimated surface energies, were 0.27 J/m² off (root mean square), but the 24 of a metal on a carbide, nitride or boride, mostly measured as liquid drops and then raised by 28% (the median by which the solid metals' calculated surface energies exceed their liquids' measured surface tensions), were 1.3 J/m² too high on average, and their differences hardly beat predicting none (1.15 against 1.26 J/m²). The work functions of 41 faces, nearly all of elements, were 0.31 eV off, and 0.11 eV too low on average. Works between other compounds, and the distance, are unchecked. About a fifth of the library was added after this comparison: most of its magnets, ordered alloys and semimetals, every crystal of over 24 atoms, and those with Pr, Nd or a noble gas.", "properties": {"work of separation": {"bar": "missed, with an error in a change of 1.18 J/m², against a bar of 0.45 and 1.44 for predicting no change", "least_change_taken_as_resolved": "1.45 J/m²"}, "contact potential": {"bar": "missed, with an error in a change of 0.41 eV, against a bar of 0.30 and 0.82 for predicting no change", "least_change_taken_as_resolved": "0.45 eV"}}}, "warnings": ["Nothing tests how far the two crystals would react in time, or whether this interface could be grown. Other faces, endings or oxygen contents can give very different values."], "substrate": {"formula": "Nb3Se4", "space_group": "P6_3/m", "lattice_lengths_A": [10.063, 10.063, 3.47], "face": "(10-10)", "cells_in_the_ending": 1, "outer_planes_before_relaxing": "Se, Se₂ at 0.5 Å, Nb at 0.9 Å, Nb₂ at 1.9 Å", "on_the_relaxed_bare_face": "each element's outermost atom lies at a depth of 0.0 Å for Se and 1.0 Å for Nb", "bare_work_function_eV": 4.97}, "film": {"formula": "Na", "space_group": "Im-3m", "lattice_lengths_A": [4.183, 4.183, 4.183], "face": "(110)", "cells_in_the_ending": 1, "outer_planes_before_relaxing": "Na, Na at 3.0 Å", "note": "The lattice lengths are the unstrained crystal's, and the bare levels the strained film's.", "bare_work_function_eV": 2.96}, "fit": "6 cells of Na(110) on 2 of Nb₃Se₄(10-10), with [1-1-1] along [0001], in 69.8 Å² and 80 atoms; the film is strained by −1.8% and −4.2% in the plane and +2.3% along its normal", "values": {"work_of_separation_J_per_m2": 1.17, "shortest_distance_across_A": 2.83, "contact_potential_eV": -2.01}, "standard_errors": {}, "definitions": {"work_of_separation_J_per_m2": "The energy to part the interface into two relaxed slabs, with the film still strained.", "shortest_distance_across_A": "The shortest distance between an atom of the substrate and one of the film.", "contact_potential_eV": "The film's work function less the substrate's, on the bare faces that join."}, "search": ["the learned potential PET-MAD, with D3's dispersion, relaxed 32 placings of 2 pairs of endings, and has a work of separation of 1.24 J/m² for this one", "Nb₃Se₄ ends, before relaxing and in one cell of its face, in Se, Se₂ at 0.5 Å, Nb at 0.9 Å, Nb₂ at 1.9 Å"], "other_endings": [], "bonding": "shortest distance across 2.83 Å (Na–Se, the film's atom first); contacts within 1.17 times their covalent radii and 0.7 Å of both atoms' shortest: Na–Se 22.9 per nm² at 2.83–3.18 Å, Na–Nb 5.7 per nm² at 3.49–3.67 Å", "structure": {"cell_A": [[6.939, 0.0, 0.0], [0.0, 10.063, 0.0], [0.0, 0.0, 40.32]], "symbols": "Nb Se Se Nb Se Se Se Nb Nb Nb Nb Se Se Se Nb Se Se Nb Se Se Se Nb Nb Nb Nb Se Se Se Nb Se Se Nb Se Se Se Nb Nb Nb Nb Se Se Se Nb Se Se Nb Se Se Se Nb Nb Nb Nb Se Se Se Na Na Na Na Na Na Na Na Na Na Na Na Na Na Na Na Na Na Na Na Na Na Na Na", "substrate_atoms": 56, "positions_from_the_learned_potential_A": [[2.6, 5.6, 6.83], [2.61, 3.12, 6.98], [0.87, 7.0, 8.11], [0.87, 4.36, 8.51], [0.87, 2.03, 10.03], [2.6, 5.05, 10.51], [2.6, 8.97, 10.57], [0.87, 7.1, 10.93], [2.6, 1.4, 11.84], [0.87, 3.65, 12.06], [2.6, 8.02, 12.99], [0.87, 6.14, 13.35], [0.87, 10.06, 13.4], [2.6, 3.02, 13.87], [2.6, 0.67, 15.38], [2.6, 8.15, 15.79], [0.87, 1.92, 16.83], [0.87, 9.4, 17.24], [0.86, 7.09, 18.83], [2.6, 0.06, 19.22], [2.61, 4.05, 19.13], [0.87, 2.14, 19.54], [2.6, 6.46, 20.66], [0.86, 8.76, 20.79], [2.61, 3.17, 21.51], [0.87, 1.33, 22.08], [0.87, 5.04, 22.32], [2.59, 8.19, 22.6], [6.07, 5.6, 6.83], [6.08, 3.12, 6.98], [4.34, 7.0, 8.11], [4.34, 4.36, 8.51], [4.34, 2.03, 10.03], [6.07, 5.05, 10.51], [6.07, 8.97, 10.57], [4.34, 7.1, 10.93], [6.07, 1.4, 11.84], [4.34, 3.65, 12.06], [6.07, 8.02, 12.99], [4.34, 6.14, 13.35], [4.34, 10.06, 13.4], [6.07, 3.02, 13.87], [6.07, 0.67, 15.38], [6.07, 8.15, 15.79], [4.34, 1.92, 16.83], [4.34, 9.4, 17.24], [4.34, 7.09, 18.83], [6.07, 0.06, 19.22], [6.07, 4.05, 19.13], [4.34, 2.14, 19.54], [6.07, 6.46, 20.66], [4.33, 8.76, 20.79], [6.08, 3.17, 21.51], [4.34, 1.33, 22.08], [4.34, 5.04, 22.32], [6.06, 8.19, 22.6], [0.37, 4.54, 33.49], [1.53, 2.87, 30.54], [0.29, 4.55, 27.6], [1.14, 2.92, 24.59], [1.53, 7.9, 33.49], [2.69, 6.22, 30.54], [1.56, 7.88, 27.55], [2.63, 6.05, 24.48], [2.69, 1.19, 33.49], [3.84, 9.58, 30.54], [2.71, 1.17, 27.48], [4.27, 9.58, 24.46], [3.84, 4.54, 33.49], [5.0, 2.87, 30.54], [3.76, 4.55, 27.61], [4.61, 2.92, 24.59], [5.0, 7.9, 33.49], [6.16, 6.22, 30.54], [5.03, 7.87, 27.56], [6.11, 6.06, 24.48], [6.16, 1.19, 33.49], [0.38, 9.58, 30.54], [6.18, 1.17, 27.48], [0.8, 9.58, 24.45]], "relaxed_positions_A": [[2.6, 5.6, 6.83], [2.61, 3.12, 6.98], [0.87, 7.0, 8.11], [0.87, 4.36, 8.51], [0.87, 2.03, 10.03], [2.6, 5.05, 10.51], [2.6, 8.97, 10.57], [0.87, 7.1, 10.93], [2.6, 1.4, 11.84], [0.87, 3.65, 12.06], [2.6, 8.02, 12.99], [0.87, 6.14, 13.35], [0.87, 10.06, 13.4], [2.6, 3.02, 13.87], [2.6, 0.67, 15.38], [2.6, 8.15, 15.79], [0.87, 1.92, 16.83], [0.87, 9.4, 17.24], [0.87, 7.09, 18.83], [2.6, 0.07, 19.22], [2.61, 4.06, 19.14], [0.87, 2.17, 19.55], [2.6, 6.47, 20.65], [0.87, 8.77, 20.79], [2.62, 3.16, 21.52], [0.88, 1.33, 22.1], [0.88, 5.07, 22.3], [2.6, 8.18, 22.61], [6.07, 5.6, 6.83], [6.08, 3.12, 6.98], [4.34, 7.0, 8.11], [4.34, 4.36, 8.51], [4.34, 2.03, 10.03], [6.07, 5.05, 10.51], [6.07, 8.97, 10.57], [4.34, 7.1, 10.93], [6.07, 1.4, 11.84], [4.34, 3.65, 12.06], [6.07, 8.02, 12.99], [4.34, 6.14, 13.35], [4.34, 10.06, 13.4], [6.07, 3.02, 13.87], [6.07, 0.67, 15.38], [6.07, 8.15, 15.79], [4.34, 1.92, 16.83], [4.34, 9.4, 17.24], [4.34, 7.09, 18.83], [6.07, 0.07, 19.22], [6.08, 4.06, 19.14], [4.34, 2.17, 19.55], [6.08, 6.47, 20.65], [4.34, 8.77, 20.79], [6.09, 3.16, 21.52], [4.35, 1.33, 22.1], [4.35, 5.07, 22.3], [6.07, 8.19, 22.61], [0.37, 4.55, 33.46], [1.53, 2.87, 30.51], [0.29, 4.57, 27.61], [1.06, 2.91, 24.64], [1.53, 7.9, 33.46], [2.68, 6.22, 30.51], [1.56, 7.88, 27.58], [2.63, 6.05, 24.48], [2.68, 1.19, 33.46], [3.84, 9.58, 30.51], [2.7, 1.17, 27.49], [4.29, 9.57, 24.43], [3.84, 4.55, 33.46], [5.0, 2.87, 30.51], [3.75, 4.56, 27.61], [4.53, 2.91, 24.64], [5.0, 7.9, 33.46], [6.15, 6.22, 30.51], [5.03, 7.87, 27.59], [6.1, 6.06, 24.48], [6.15, 1.19, 33.46], [0.37, 9.58, 30.51], [6.17, 1.16, 27.49], [0.82, 9.57, 24.43]], "largest_force_eV_per_A": 0.031}, "run_times": ["structure search with the learned potential PET-MAD and D3 (80 atoms): 126 s on 16 vCPUs (AMD EPYC).", "r²SCAN+rVV10 relaxation of a slab in our DFT code, 3 runs (24 to 80 atoms): 19 to 92 s each on 16 vCPUs (AMD EPYC).", "r²SCAN+rVV10 single point of a slab in our DFT code, 3 runs (24 to 80 atoms): 18 to 177 s each on 16 vCPUs (AMD EPYC, Intel Xeon)."]}